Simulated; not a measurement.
{"formula": "Ni2AuIn", "space_group": "P4/mmm", "property": "relaxed structure and formation energy", "method": {"name": "r²SCAN", "program": "our DFT code", "known_error": "On alloys and other crystals with few anions or none in our tests, it missed measured formation enthalpies by 0.05 eV per atom and volumes by 1.5% on average. Its competing phases and elements may have used any of our builds. Put on one zero, their energies agreed within 0.13 meV per atom in nine of ten, but about one magnetic run in fifty ended in another state."}, "notes": ["A learned potential took the relaxation's first steps, and DFT finished it. No distortion of lower symmetry was looked for, except any that an order of spins or orbitals brings, so the crystal may be unstable against one.", "The values with spin–orbit coupling rest on a further run, with no atom moved. All the others leave it out. In our tests on six compounds, our DFT code and VASP differed by 0.01 eV per atom on average in the coupling's effect on the formation energy.", "The hull is built from a list of measured and predicted phases of these elements, in the same method. Most of those were relaxed by a learned potential and then loosely by DFT, which in a few left the potential's cell as it was.", "In our tests the cohesive energies of 22 transition metals missed by 0.4 eV per atom on average, and a compound carries its elements' errors in proportion.", "The states at the Fermi level are averaged over about 0.1 eV.", "The formation energy is relative to ferromagnetic fcc Ni, fcc Au and tetragonal In."], "structure": {"cell": {"a": 4.004, "c": 3.584}, "sites": [["Ni", "2e", 0, 0.5, 0.5], ["Au", "1a", 0, 0, 0], ["In", "1c", 0.5, 0.5, 0]], "relaxed_in": "r²SCAN", "before_relaxation": {"source": "a calculated one from the Alexandria database", "space_group": "P4/mmm", "cell": {"a": 4.056, "c": 3.629}, "sites": [["Ni", "2e", 0, 0.5, 0.5], ["Au", "1a", 0, 0, 0], ["In", "1c", 0.5, 0.5, 0]]}}, "values": {"formation_energy_eV_per_atom": -0.095, "energy_above_hull_meV_per_atom": 44, "cohesive_energy_eV_per_atom": 3.88, "band_gap_eV": 0.0, "states_at_fermi_level_per_eV_per_atom": 0.24, "unenhanced_sommerfeld_coefficient_mJ_per_K2_per_mol_of_atoms": 0.57, "density_g_per_cm3": 12.41, "volume_Å3_per_atom": 14.36, "magnetic_order": "none", "formation_energy_with_spin_orbit_eV_per_atom": -0.111, "band_gap_with_spin_orbit_eV": 0.0, "states_at_fermi_level_with_spin_orbit_per_eV_per_atom": 0.25, "dimensions_of_bonding": 3, "is_polar": false, "nearest_neighbours_Å": {"Ni–Au": 2.69, "Ni–In": 2.69}, "neighbours": {"Ni": "4 Au at 2.69 Å, 4 In at 2.69 Å and 4 Ni at 2.83 Å [cuboctahedron]", "Au": "8 Ni at 2.69 Å and 4 In at 2.83 Å [cuboctahedron]", "In": "8 Ni at 2.69 Å and 4 Au at 2.83 Å [cuboctahedron]"}, "shortest_distances_of_other_pairs_Å": {"Au–Au": 3.58, "In–In": 3.58}, "lowest_mixture_of_other_formulas": [{"formula": "AuIn", "space_group": "Cmcm", "share_of_atoms": 0.5, "formation_energy_eV_per_atom": -0.28, "structure_is_from": "our own calculations"}, {"formula": "Ni", "share_of_atoms": 0.5}], "energy_above_that_mixture_meV_per_atom": 44}, "notes_on_the_results": {"notes": ["Another structure of this formula, one from the Materials Project in space group Fm-3m, lies 19 meV per atom above the crystal.", "No lower state came from starting with parallel spins.", "Its electrons could fill whole bands, but these overlap the next by at least 0.92 eV."]}, "run_times": {"relaxation_and_ground_state": ["The learned potential PET-OMat, first guess at the structure, which DFT may not use (4 atoms): 10 s on 4 vCPUs (AMD EPYC).", "Our DFT code, r²SCAN single point, 4 runs (4 atoms): from 6 s (144 k-points, spin-polarised) to 9 s (588 k-points, spin-polarised, light settings) on 4 vCPUs (AMD EPYC), summing to 31 s.", "Our DFT code, r²SCAN relaxation (4 atoms, 686 k-points, 6 steps): 10 s on 4 vCPUs (AMD EPYC).", "Our DFT code, r²SCAN relaxation (4 atoms, 3,718 k-points, 6 steps): 9 s on 16 vCPUs (AMD EPYC).", "Our DFT code, r²SCAN single point with band energies (4 atoms, 768 k-points, bands at 328 k-points): 11 s on 4 vCPUs (AMD EPYC).", "Our DFT code, r²SCAN single point with density of states (4 atoms, 2,662 k-points): 19 s on 4 vCPUs (AMD EPYC).", "Our DFT code, r²SCAN+SOC single point with density of states (4 atoms, 2,662 k-points): 18 s on 16 vCPUs (AMD EPYC).", "Together these used 13 vCPU-minutes."]}}